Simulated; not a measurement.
{"formula": "In6S7", "space_group": "P2_1/m", "property": "core-level binding energy in X-ray photoemission", "of": {"line": "S 2p3/2"}, "method": {"name": "HSE06 without the valence electrons' spin–orbit coupling, with a core electron taken out of one atom in a supercell of 78 atoms, and the valence electrons relaxed (ΔSCF)", "program": "dft", "known_error": "In our tests without moments, this calculation in HSE06 missed 25 measured lines of B to Ti by 0.45 eV on average, mostly on the low side."}, "notes": ["The hole leaves the supercell charged. The DFT code adds 0.17 eV for its periodic images, with the electrons' permittivity of 8.6 to 9.1 that it gives in r²SCAN.", "Counted from the valence band's top, an energy tells as much of that top as of the atom's charge, and a spectrum that is counted from the Fermi level would lie higher.", "The sites of S are numbered as the structure lists them, and a value without a site is the mean over its atoms.", "The energies are the calculation's own, with no measured line to set their scale. In the supercell, the DFT code's search for a lower state of the electrons was off. Satellites, vibrations and surfaces are left out."], "caution": "The crystal's structure or ground state is in some doubt; see the notes after the results.", "structure": {"cell": {"a": 9.168, "b": 3.906, "c": 17.39, "beta": 101.98}, "sites": [["In", "2e", 0.0239, 0.25, 0.1035], ["In", "2e", 0.0711, 0.25, 0.6238], ["In", "2e", 0.327, 0.25, 0.9689], ["In", "2e", 0.4719, 0.25, 0.7768], ["In", "2e", 0.6442, 0.25, 0.4531], ["In", "2e", 0.8172, 0.25, 0.6875], ["S", "2e", 0.1163, 0.25, 0.8485], ["S", "2e", 0.1671, 0.25, 0.4971], ["S", "2e", 0.2381, 0.25, 0.2286], ["S", "2e", 0.537, 0.25, 0.0894], ["S", "2e", 0.5583, 0.25, 0.5898], ["S", "2e", 0.7511, 0.25, 0.324], ["S", "2e", 0.8313, 0.25, 0.9675]], "relaxed_in": "r²SCAN", "starting_structure": "a measured one from the Crystallography Open Database"}, "values": {"binding_energy_from_the_valence_band_top_eV": 160.99, "binding_energy_from_the_valence_band_top_by_site_eV": {"S1": 160.95, "S2": 160.82, "S3": 161.17, "S4": 160.91, "S5": 161.11, "S6": 160.92, "S7": 161.03}, "counted_from": "the valence band's top"}, "ground_state": {"method": "r²SCAN", "program": "dft", "energy_above_hull_meV_per_atom": 23, "magnetic_order": "none"}, "notes_on_the_results": {"notes": ["The same calculation in plain r²SCAN gives a mean of 163.23 eV. Part of that difference is the core's own, and alike in all of the element's crystals.", "The energies include +0.31 eV, by which a finer search of the k-points moves their zero in the ground state's own functional.", "The remaining notes are on the crystal's structure and ground state.", "In r²SCAN, a gap as narrow as this crystal's is often half the real one, or less."]}, "run_times": {"this_property": ["HSE06 single point (26 atoms, 12 k-points): 35 s on 16 vCPUs (AMD EPYC).", "r²SCAN DFPT permittivity and Born charges with their ground state (26 atoms, 60 k-points, further k-points of its own for the field's response): 3.7 min on 16 vCPUs (AMD EPYC).", "pydefect, image-charge correction: 3 s on 4 vCPUs (AMD EPYC).", "HSE06 ΔSCF core-level binding energy from a ground state and a spin-polarised core-hole run, 7 runs (78 atoms, 4 k-points): 31 to 53 min each on 32 vCPUs, summing to 4.6 h.", "r²SCAN single point (26 atoms, 12 k-points): 14 s on 4 vCPUs (AMD EPYC).", "r²SCAN ΔSCF core-level binding energy from a ground state and a spin-polarised core-hole run, 7 runs (78 atoms, 4 k-points): 2.1 to 3.0 min each on 16 vCPUs (AMD EPYC), summing to 18 min.", "Together these used 154 vCPU-hours."]}}